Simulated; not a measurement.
{"property": "energy of a planar fault in a random alloy", "host": "Cu", "host_structure": "fcc", "alloy": "Cu(1−x)Au(x) at x = 0.083", "fault": "intrinsic stacking fault on (1 1 1)", "series": ["The intrinsic stacking fault on (1 1 1) in fcc Cu(1−x)Au(x)", "The intrinsic stacking fault on (1 1 1) in fcc Cu with a guest on a twelfth of the sites of Cu"], "definition": "The energy is the excess over the same cell before it slips, for each unit of area. It's the mean over six planes, each slipped in turn, with no atoms changing places, and so with no segregation. The alloy is taken as random, in the host's structure, and needn't be stable so.", "method": "r²SCAN, with plane waves and PAW, in a leaning periodic cell of 72 atoms with no vacuum, and one fault in its 13 Å. The cell is a special quasirandom one of our own making, with as many guests in each plane, annealed so that their pairs, and the changes in those on slipping, are near a random alloy's. Its volume and atoms were relaxed. After each slip the atoms and the cell's height relaxed again. The plane waves faded out smoothly about a cutoff of 450 eV, with Gaussian smearing of 0.2 eV, and energies are taken to zero width. It was relaxed on 3×3×2 k-points, and its energy is on 6×6×4. The DFT code's search for lower electronic states ran on each final structure, on the coarser mesh, and included magnetic ones. PBEsol and RPBE repeated every slip as single points on r²SCAN's structures, at 360 and 360 eV. The structures were scaled by 0.997 for PBEsol and 1.027 for RPBE, which brings the pure host to that functional's own volume. There is no spin–orbit coupling, and no vibration or temperature. r²SCAN took 3 such cells, from different seeds, and the energy is their mean. The other methods took the first alone, and add r²SCAN's change from that to the mean. The details below are the first's.", "known_errors": "The changes from the pure host missed their check against six measured alloys, of Cu, Ag, Ni and Ge. All fell, as measured, but five fell too far, and the median error was 91% (19 mJ/m²). In Cu that can take the energy below zero, where the measured ones stay positive. The one semiconductor was GeSi, whose measured change is within its own error. Real alloys needn't be random. Denser k-meshes moved three metallic alloys' energies by about 2 mJ/m² or less, which is up to a third of a small one. Six pure metals in this short cell were within 3 mJ/m² of their own records, which is 16% for Ag. Dilute cells from different seeds can be alike, and then understate the error. ", "fault_energy_mJ_per_m2": {"r2SCAN": 49.3, "PBEsol": 47.6, "RPBE": 37.3}, "agreement": "The methods agree on the sign. They span 12, or 27% of their mean size.", "by_cell_r2SCAN_mJ_per_m2": [51.2, 48.1, 48.5], "by_slip_mJ_per_m2": {"r2SCAN": [41.1, 41.5, 18.9, 92.9, 54.2, 58.9], "PBEsol": [40.4, 41.0, 18.6, 89.8, 51.6, 56.0], "RPBE": [32.8, 32.7, 14.6, 70.4, 41.2, 44.3]}, "standard_deviation_of_single_slips_r2SCAN_mJ_per_m2": 24.7, "at_the_fault_r2SCAN": {"on_the_coarser_mesh_mJ_per_m2": 97.3, "expansion_along_the_normal_ang": 0.02, "bonds_across_a_plane": {"Au–Au": {"count": 0.3, "mean_ang": 2.734}, "Au–Cu": {"count": 5.3, "mean_ang": 2.629}, "Cu–Cu": {"count": 30.3, "mean_ang": 2.569}}}, "before_the_slip_r2SCAN": {"a_ang": 3.635, "a_over_the_host's": 1.0165, "bonds_in_the_cell": {"Au–Au": {"count": 2.0, "mean_ang": 2.746}, "Au–Cu": {"count": 68.0, "mean_ang": 2.626}, "Cu–Cu": {"count": 362.0, "mean_ang": 2.56}}, "mean_bader_charges_e": {"Cu": 0.05, "Au": -0.54}, "cell_ang": [[7.71, -4.452, 0.0], [0.0, 8.903, 0.0], [0.0, 0.0, 12.591]], "atoms_ang": ["Cu 1.265 0.751 1.094", "Cu 2.562 2.970 1.059", "Cu 3.813 0.781 1.096", "Cu 5.110 3.025 1.049", "Au 6.422 0.755 1.048", "Cu 0.035 7.452 1.058", "Cu 1.325 5.173 1.043", "Cu 2.557 -1.524 1.088", "Cu 3.812 5.165 0.983", "Cu 5.082 -1.487 0.991", "Cu 6.445 -3.731 1.006", "Cu 0.012 2.928 1.070", "Cu 2.565 1.485 3.143", "Cu 3.799 3.647 3.154", "Cu 5.106 1.502 3.200", "Cu 6.442 3.649 3.136", "Cu 0.025 5.960 3.197", "Cu 1.296 -0.750 3.140", "Cu 2.503 5.930 3.153", "Cu 3.834 -0.702 3.138", "Au 5.097 -3.005 3.095", "Cu 6.452 -0.703 3.184", "Cu 0.060 1.460 3.126", "Cu 1.279 3.719 3.140", "Cu -0.006 -0.094 5.179", "Cu 1.375 2.290 5.182", "Cu 2.612 -0.015 5.174", "Cu 3.858 2.216 5.256", "Cu 5.130 0.037 5.255", "Cu 6.417 2.207 5.254", "Cu 0.053 4.525 5.261", "Cu 1.299 6.688 5.254", "Cu 2.582 4.477 5.245", "Cu 3.810 -2.215 5.279", "Cu 5.112 4.368 5.280", "Au 6.486 -2.219 5.335", "Au 1.319 0.729 7.264", "Cu 2.620 3.034 7.335", "Cu 3.923 0.740 7.335", "Cu 5.130 2.937 7.350", "Cu 6.429 0.746 7.341", "Cu -0.032 7.355 7.332", "Cu 1.312 5.228 7.348", "Cu 2.604 -1.535 7.341", "Cu 3.856 5.196 7.347", "Cu 5.124 -1.470 7.402", "Cu 6.350 -3.799 7.385", "Cu 0.055 3.093 7.391", "Cu 2.650 1.560 9.423", "Cu 3.877 3.734 9.438", "Cu 5.142 1.489 9.431", "Cu 6.392 3.651 9.443", "Cu -0.008 5.911 9.429", "Cu 1.255 -0.846 9.419", "Cu 2.572 5.932 9.442", "Cu 3.862 -0.749 9.397", "Cu 5.073 -2.962 9.454", "Cu 6.392 -0.682 9.440", "Au -0.029 1.509 9.520", "Cu 1.336 3.773 9.448", "Cu -0.061 -0.051 11.593", "Cu 1.298 2.300 11.611", "Au 2.554 0.001 11.533", "Cu 3.888 2.287 11.543", "Cu 5.155 -0.001 11.479", "Cu 6.420 2.243 11.492", "Cu 0.019 4.431 11.496", "Cu 1.255 6.608 11.540", "Cu 2.581 4.451 11.528", "Cu 3.852 -2.274 11.526", "Cu 5.138 4.460 11.529", "Cu 6.380 -2.201 11.603"]}, "run_times": ["r²SCAN relaxation of the perfect crystal, in the DFT code (1 atoms): 12 s on 8 vCPUs (AMD EPYC).", "r²SCAN relaxation and single point of the perfect alloy, in the DFT code, 3 runs (72 atoms): 591 to 615 s each on 16 vCPUs (AMD EPYC).", "r²SCAN relaxation and single point of the alloy, slipped on one plane, in the DFT code, 18 runs (72 atoms): 501 to 645 s each on 16 vCPUs (AMD EPYC).", "PBEsol search for the perfect crystal's volume, in the DFT code (1 atoms): 4 s on 8 vCPUs (AMD EPYC).", "PBEsol single points on r²SCAN's structures, in the DFT code, 7 runs (72 atoms): 169 to 219 s each on 16 vCPUs (AMD EPYC).", "RPBE search for the perfect crystal's volume, in the DFT code (1 atoms): 6 s on 8 vCPUs (AMD EPYC).", "RPBE single points on r²SCAN's structures, in the DFT code, 7 runs (72 atoms): 164 to 179 s each on 16 vCPUs (AMD EPYC)."]}